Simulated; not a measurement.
{"step": "BHOC(CF3)(CHC(CF3)(O))* → BOC(CF3)(CHC(CF3)(O))* + H*", "face": "Ir(100)", "about": "Part of a network of reactions for the thermal atomic layer deposition of Ir on itself. The slab was cut from the crystal at rev-vdW-DF2's lattice (a = 3.859 Å), and is 7.7 Å thick, with its lowest 60% of atoms held. In rev-vdW-DF2 its surface energy is 22% above that of the lowest face that was tried, (111). In rev-vdW-DF2's tests of this slab with Cl, CO and an adatom, a finer k-mesh than the energies' moved an energy of adsorption by up to 0.009 eV (0.5%), a wider cell (where the site was the same) by 0.02 eV (0.9%), and more held layers by 0.06 eV (3.3%), where the percentages are of those energies' mean size. This face is as it was cut. A real clean Ir(100) takes on a denser, nearly hexagonal top layer, which many adsorbates undo, and which wasn't calculated.", "method": "Plane-wave PAW DFT in our DFT code. rev-vdW-DF2 made the structures and vibrations, from starts that learned potentials proposed, and r²SCAN+rVV10, optB88-vdW and RPBE are single points on those structures. optB88-vdW is close kin to rev-vdW-DF2, so their agreement shows little, and RPBE has no dispersion, so it binds large fragments too weakly. A star marks what is adsorbed. Each fragment is alone in its cell on a clean face, where a film that grows is crowded and rough. Energies are electronic, with no zero-point energy unless they say so. The slab is Ir125, with its lowest 75 atoms held, in a cell of 1.86 nm² by 25 Å, with a dipole correction. Its k-mesh is 2×2 shifted for structures and 3×3 shifted for energies, which are extrapolated from a Gaussian smearing of 0.2 eV. Each energy had a search for lower electronic states. rev-vdW-DF2's also tested for a magnet, and the other methods have spin only where it found one. Wavenumbers are with the slab held still, so by the reduced mass the stretch of a bond to one of its atoms is too low, by up to about half where that atom is much the lighter. Reactants and products are each at their lowest found, and apart, from runs that aren't among those timed here. Atoms count as bonded within 1.22 times the sum of their covalent radii plus 0.1 Å, and hollows of different stacking aren't told apart.", "search": "The learned potential PET-MAD began 18 scans and 40 guesses with the bonds half made, and refined the lowest, which it also tried at 24 other places. Another learned potential climbed from 32 copies of the lowest tops. DFT tried 2 of the lowest paths, and a lower one may exist. Moves between sites and conformers are taken to be faster than the step. One calculator jumped between all these structures, which is the likely cause of any warning on its trajectory's energy.", "known_errors": ["Against 15 barriers of small molecules on Ru, Rh, Ir and NiAl, derived from measurements (three are those of functionals that match molecular beams, one of them RPBE), the mean absolute error was 0.41 eV (46% of the mean size) in rev-vdW-DF2, 0.50 (55%) in r²SCAN+rVV10, 0.35 (39%) in optB88-vdW and 0.16 (18%) in RPBE. On average rev-vdW-DF2 put the 7 from the gas 0.56 eV (77%) too low, the 5 splittings on the surface 0.29 eV (31%) too low and the 3 recombinations 0.28 eV (22%) too high. In rev-vdW-DF2, 29 differences between them of over 0.2 eV (0.87 on average) were 58% off, and 86% had the right sign. So rev-vdW-DF2 missed our pass mark (0.2 eV and 25%, with differences under 50% off and 85% right in sign). RPBE met it. Trends between faces are barely tested. No measured case had a halogen, a precursor or a large ligand, or was on Mo or a silicide.", "A random 162 steps were searched again on PET-MAD alone, about three times as hard and from another seed. In rev-vdW-DF2 its top was over 0.1 eV lower (about 14% of a typical barrier) in 24, and that much higher in 11. Only 10 of the lower ones were converged saddles that lead to the products, and those were at most 0.5 eV lower.", "As a test of the program alone, VASP made r²SCAN+rVV10 single points on the same structures for 1099 steps of smaller fragments without spin. Its barriers differed from our DFT code's by a mean 0.004 eV (0.6% of their mean size), and by at most 0.03."], "outcome": "The top is a saddle that was converged on DFT's forces, with a negative curvature along its mode. DFT relaxations from its two sides gave the structures before and after it. Those could stop at 0.05 eV/Å, so either may be a shelf and no true minimum. The saddle's mode hardly changes the reacting B–H distance, so it's mainly another motion, such as a turn, a slide or an approach to the slab.", "top_above_the_reactants_eV": {"rev-vdW-DF2": 0.13, "r²SCAN+rVV10": 0.09, "optB88-vdW": 0.2, "RPBE": 0.22, "range": "0.13 eV, 81% of their mean size (0.11 eV without RPBE)"}, "reaction_energy_eV": {"rev-vdW-DF2": -0.85, "r²SCAN+rVV10": -1.02, "optB88-vdW": -0.65, "RPBE": -0.86, "range": "0.37 eV, 44% of their mean size (0.37 eV without RPBE)", "signs": "agree"}, "rates": {"about": "By transition-state theory, at kT/h over the highest in free energy of the top and the two sides, with no tunnelling, diffusion or count of equivalent paths. Where two fragments meet, a constant is per site, and is to be multiplied by both coverages. The adsorbate's atoms vibrate harmonically on a rigid slab, with imaginary modes and those under 50 cm⁻¹ raised to that, which understates the entropy of what is loosely bound.", "°C": [200, 300, 400], "forward": {"rev-vdW-DF2_zero_point_change_to_the_top_eV": -0.06, "rev-vdW-DF2_prefactor_over_the_top_at_300_°C_per_s": "3.1e+12", "log10_rate_constant_per_s": {"rev-vdW-DF2": [11.8, 11.9, 12.1], "r²SCAN+rVV10": [12.2, 12.3, 12.3], "optB88-vdW": [11.0, 11.3, 11.5], "RPBE": [10.8, 11.1, 11.4], "range": [1.4, 1.2, 0.9], "range_without_RPBE": [1.2, 1.0, 0.8]}}, "backward": {"rev-vdW-DF2_zero_point_change_to_the_top_eV": 0.04, "rev-vdW-DF2_prefactor_over_the_top_at_300_°C_per_s": "5.2e+12", "log10_rate_constant_per_s": {"rev-vdW-DF2": [1.8, 3.7, 5.1], "r²SCAN+rVV10": [0.4, 2.6, 4.1], "optB88-vdW": [3.2, 4.9, 6.0], "RPBE": [0.7, 2.8, 4.3], "range": [2.8, 2.3, 1.9], "range_without_RPBE": [2.8, 2.3, 1.9]}}}, "in_rev-vdW-DF2": {"apart": {"BHOC(CF3)(CHC(CF3)(O))*": "B to 1 Ir; C to 1 Ir (×3); O to 1 Ir", "BOC(CF3)(CHC(CF3)(O))*": "B to 4 Ir; C to 1 Ir (×2); C to 2 Ir; O to 1 Ir", "H*": "H to 2 Ir"}, "along_the_path": {"before": {"eV_against_the_top_on_the_structures_mesh": -0.06, "parting_B1–H2_Å": 1.21, "bonded": "B to 2 Ir; C to 1 Ir (×3); O to 2 Ir"}, "top": {"eV_against_the_top_on_the_structures_mesh": 0.0, "parting_B1–H2_Å": 1.24, "bonded": "B to 2 Ir; C to 1 Ir (×3); O to 2 Ir"}, "after": {"eV_against_the_top_on_the_structures_mesh": -0.87, "parting_B1–H2_Å": 2.89, "bonded": "B to 2 Ir; H to 2 Ir; C to 1 Ir (×3); O to 2 Ir"}}, "at_the_top": {"bonds_to_the_slab_Å": {"B1–Ir(s)": [2.12, 2.27], "C4–Ir(s)": [2.15], "C5–Ir(s)": [2.15], "C7–Ir(s)": [2.16], "O8–Ir(s)": [2.13, 2.14]}, "own_bonds_Å": {"B1–H2": 1.24, "B1–O3": 1.37, "O3–C4": 1.43, "C4–C5": 1.52, "C5–C7": 1.48, "C7–O8": 1.36, "C7–C9": 1.54, "C9–F10": 1.35, "C9–F11": 1.35, "C9–F12": 1.34, "C4–C13": 1.55, "C13–F14": 1.35, "C13–F15": 1.35, "C13–F16": 1.35}, "bader_charge_e": -0.61, "bader_charges_e": {"B1": 1.38, "O3": -1.27, "C4": 0.4, "C5": -0.09, "C7": 0.51, "O8": -0.94, "C9": 1.79, "F10": -0.61, "F11": -0.63, "F12": -0.63, "C13": 1.76, "F14": -0.61, "F15": -0.64, "F16": -0.63}, "work_function_eV": {"clean": 5.81, "with_it": 5.96}, "d_band_centre_of_the_bonded_atoms_when_clean_eV": -2.03, "largest_move_of_a_slab_atom_Å": 0.17, "wavenumbers_cm-1": "410i 50 56 60 70 77 90 130 157 187 213 232 240 260 313 335 365 397 410 452 478 496 519 528 560 564 591 662 675 703 769 787 877 950 953 981 1046 1071 1094 1108 1125 1177 1185 1194 1230 1316 2238 2991", "structure_Å": "B1 0.00 0.00 1.73; H2 -0.93 0.69 2.18; O3 1.03 -0.29 2.58; C4 2.35 -0.54 2.12; C5 3.00 0.83 2.03; H6 2.51 1.54 2.71; C7 4.47 1.04 2.04; O8 5.36 0.11 1.62; C9 5.01 1.87 3.22; F10 4.81 1.19 4.37; F11 4.36 3.05 3.31; F12 6.33 2.11 3.11; C13 2.90 -1.52 3.19; F14 2.79 -0.98 4.42; F15 4.20 -1.85 3.01; F16 2.19 -2.67 3.19; Ir(s) -0.26 -1.21 0.00; Ir(s) -0.24 1.51 0.05; Ir(s) 2.47 -1.23 0.09; Ir(s) 2.50 1.50 0.05; Ir(s) 5.25 1.63 0.11; Ir(s) 5.21 -1.34 0.06"}}, "notes": ["Whatever has over nine atoms other than H is in a wider cell than the rest. Each energy is taken against its own cell's clean slab."], "run_times": ["a search for a fragment's poses with the learned potential PET-MAD (141 atoms): 1,354 s on 16 vCPUs (AMD EPYC).", "a search for a step's saddles with the learned potential PET-MAD (141 atoms): 2,309 s on 16 vCPUs (AMD EPYC).", "rev-vdW-DF2 search for a saddle and its ends in our DFT code, with the learned potential PET-MAD choosing the steps (141 atoms): 1,961 s on 16 vCPUs (AMD EPYC).", "rev-vdW-DF2 relaxation of a slab in our DFT code (125 atoms): 186 s on 16 vCPUs (Intel Xeon).", "a run of our DFT code that needed more memory, 2 runs (125 to 141 atoms): 395 to 450 s each on 16 vCPUs (Intel Xeon).", "rev-vdW-DF2 single point on a slab in our DFT code, with a search for lower electronic states, 2 runs (125 to 141 atoms): 538 to 863 s each on 32 vCPUs (AMD EPYC, Intel Xeon).", "r²SCAN+rVV10 single point on a slab in our DFT code, with a search for lower electronic states, 2 runs (125 to 141 atoms): 405 to 903 s each on 16 vCPUs (AMD EPYC, Intel Xeon).", "optB88-vdW single point on a slab in our DFT code, with a search for lower electronic states, 2 runs (125 to 141 atoms): 154 to 155 s each on 16 vCPUs (AMD EPYC).", "RPBE single point on a slab in our DFT code, with a search for lower electronic states, 2 runs (125 to 141 atoms): 231 to 393 s each on 16 vCPUs (Intel Xeon).", "rev-vdW-DF2 single point on a slab in our DFT code, with a search for lower electronic states (125 atoms): 291 s on 16 vCPUs (Intel Xeon).", "searches for saddles and their ends with a learned potential, and not DFT (141 atoms): 28 s on one shared H100.", "rev-vdW-DF2 force constants of an adsorbate by finite differences in our DFT code, 3 runs (141 atoms): 1,383 to 6,487 s each on 16 vCPUs (AMD EPYC, Intel Xeon)."]}